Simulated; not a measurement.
{"material": "SrSn₀.₇₅Ti₀.₂₅O₃/PbTiO₃ on SrSn₀.₇₅Ti₀.₂₅O₃(001)", "family": "junctions of perovskite oxides", "design": {"substrate": "SrSn0.75Ti0.25O3", "face": "001", "first": "SrSn0.75Ti0.25O3", "second": "PbTiO3"}, "junction": "SrSn₀.₇₅Ti₀.₂₅O₃/PbTiO₃ on SrSn₀.₇₅Ti₀.₂₅O₃(001)", "structure": "perovskite", "substrate": "SrSn₀.₇₅Ti₀.₂₅O₃", "face": "(001)", "method": {"program": "dft", "version": "0.2.0 for most permittivities and relaxations of superlattices", "settings": "PAW at 520 eV. Each layer is relaxed in r²SCAN as a strained bulk crystal. Its band edges are those of a dielectric-dependent hybrid, which is PBE0 with its share of exact exchange set once to the inverse of the layer's electronic permittivity in r²SCAN. r²SCAN adds the shifts from a finer k-mesh and from spin–orbit coupling. The potentials at the atoms of an r²SCAN superlattice line up the two layers, whose middles are held while the interfaces relax, and the barriers are the mean of its two interfaces'."}, "check_against_measurements": {"summary": "The barrier for holes was compared with five measured junctions (Schafranek et al., 2011; Treske et al., 2015; Baniecki et al., 2017; Kim et al., 2019; Hoffmann et al., 2026), which are too few for a verdict. Two of the five are photoemission values that their authors think 0.3 and 0.4 eV too small, and two more junctions were left out since laboratories disagree. Its mean error was 0.58 eV in a value, more than the measured values' mean size of 0.34 eV, and 0.43 eV in a change between two junctions, which beats predicting no change (0.73 eV) only through one of the five. Two barriers calculated as 1.1 eV were measured as 0.16 and 0.30 eV, and one calculated as −0.54 eV as 0.15 eV. HSE06, which hadn't been chosen beforehand, did better on the same five, with 0.37 eV in a value and 0.16 eV in a change. The barrier for electrons did worse than predicting no change, with a mean error of 1.2 eV on six junctions, whose values were derived from valence offsets and gaps, or from tunnelling fits that their authors call underestimates (Kim et al., 2017 and 2019; Cho et al., 2021). Alloys and the gaps are unchecked.", "properties": {"barrier for holes": {"bar": "missed, with too few cases, an error in a change of 0.43 eV, against a bar of 0.35 and 0.73 for predicting no change, and an error in a value of 0.58 eV, against a bar of 0.17", "least_change_taken_as_resolved": "0.75 eV"}}, "failed": {"barrier for electrons": "an error in a change of 0.83 eV, against a bar of 0.13 and 0.27 for predicting no change"}}, "warnings": "An alloy is one small ordered cell, the interfaces are undoped, and the atoms don't vibrate. Whether a layer could be grown, or would relax its strain, separate or take another structure, is untested. Each bulk layer keeps a centre of inversion, so a ferroelectric is calculated unpolarised. The superlattice's free planes can polarise. In five junctions with a titanate, barring their moves in the plane changed the r²SCAN line-up by up to 0.05 eV. Relaxed in the DFT code's r²SCAN, eleven alloys' lattice constants lay from 0.1% below to 0.8% above the interpolated ones, so an alloy's strains can be out by that much. Two B cations in equal amounts are in rock-salt order, whose gap may be far from a random alloy's. The layers share an AO plane at one interface and a BO₂ plane at the other, and the barriers are the mean of the two. Those planes leave no charge even where the cations' valences differ, so any electron gas is left out.", "definitions": "The barrier for electrons is the second layer's conduction edge less the first's, and that for holes is the first's valence edge less the second's. Of the four methods, the last is the result, and the only one that the check against measurements speaks of. The substrate only sets the lattice in the plane. Strain is positive under tension, against a lattice that in an alloy is interpolated linearly between calculated ones.", "barriers_from_the_first_layer_into_the_second_eV": {"r²SCAN": {"electrons": -1.144, "holes": -0.7}, "HSE06": {"electrons": -0.916, "holes": -1.087}, "dielectric-dependent hybrid": {"electrons": -1.259, "holes": -1.535}, "that hybrid with spin–orbit coupling": {"electrons": -1.296, "holes": -1.528}}, "calculated_alignment": "straddling (type I)", "layers": [{"material": "SrSn₀.₇₅Ti₀.₂₅O₃", "is_an_ordered_model_of_an_alloy": true, "strains_along_the_cell_vectors_in_the_plane_percent": [0.0, 0.0], "principal_strains_in_the_plane_percent": [0.0, 0.0], "strain_along_the_growth_percent": 0.07, "mean_bonds_A": {"Sn–O": 2.052, "Ti–O": 1.974}, "mean_B_O_B_angles_degrees": {"in the plane": 161.7, "across the plane": 162.0}, "electronic_permittivity_r2scan": 4.24, "share_of_exact_exchange": 0.236, "orbitals_of_the_edges_r2scan": {"valence": {"O 2p": 0.994}, "conduction": {"O 2s": 0.178, "O 2p": 0.18, "Sn 5s": 0.344, "Ti 4s": 0.014, "Ti 3d": 0.201, "Sr 4s": 0.006, "Sr 5s": 0.074}}, "gap_eV": {"r²SCAN": 3.573, "HSE06": 4.551, "dielectric-dependent hybrid": 5.157, "that hybrid with spin–orbit coupling": 5.16}, "structure_before_relaxing_A": {"symbols": ["O", "O", "O", "O", "O", "O", "O", "O", "O", "O", "O", "O", "Sn", "Sn", "Sn", "Ti", "Sr", "Sr", "Sr", "Sr"], "cell": [[5.673, 0.0, 0.0], [0.0, 5.673, 0.0], [0.0, 0.0, 8.023]], "positions": [[1.276425, 1.560075, -0.200571], [4.112925, 1.276425, 0.200571], [1.560075, 4.396575, -0.200571], [4.396575, 4.112925, 0.200571], [0.283656, 0.0, 2.00575], [2.552844, 2.8365, 2.00575], [1.276425, 1.560075, 4.212071], [4.112925, 1.276425, 3.810929], [1.560075, 4.396575, 4.212071], [4.396575, 4.112925, 3.810929], [-0.283656, 0.0, 6.01725], [3.120156, 2.8365, 6.01725], [0.0, 0.0, 0.0], [2.8365, 2.8365, 0.0], [0.0, 0.0, 4.0115], [2.8365, 2.8365, 4.0115], [2.8365, 0.0, 2.00575], [0.0, 2.8365, 2.00575], [2.8365, 0.0, 6.01725], [0.0, 2.8365, 6.01725]]}, "structure_after_relaxing_A": {"symbols": ["O", "O", "O", "O", "O", "O", "O", "O", "O", "O", "O", "O", "Sn", "Sn", "Sn", "Ti", "Sr", "Sr", "Sr", "Sr"], "cell": [[5.673, 0.0, 0.0], [0.0, 5.673, 0.0], [0.005775, -0.037057, 8.0289]], "positions": [[1.192983, 1.612816, 7.779162], [4.022588, 1.187506, 0.23332], [1.656188, 4.448437, 7.79558], [4.485792, 4.023127, 0.249738], [0.336504, 0.047063, 2.013648], [2.544566, 2.859009, 2.063473], [1.381059, 1.503871, 4.23437], [4.153185, 1.359625, 3.802126], [1.52559, 4.276318, 4.226774], [4.297717, 4.132071, 3.794529], [5.342272, -0.08412, 6.015252], [3.13421, 2.776934, 5.965427], [-0.0, -0.0, -0.0], [2.8365, 2.8365, -0.0], [0.002888, -0.018529, 4.01445], [2.839388, 2.817971, 4.01445], [2.859737, -0.113715, 2.058189], [-0.00646, 2.731775, 2.06118], [2.819038, 0.076658, 5.970711], [0.012235, 2.904167, 5.96772]]}}, {"material": "PbTiO₃", "is_an_ordered_model_of_an_alloy": false, "strains_along_the_cell_vectors_in_the_plane_percent": [1.96, 1.96], "principal_strains_in_the_plane_percent": [1.96, 1.96], "strain_along_the_growth_percent": -1.62, "mean_bonds_A": {"Ti–O": 1.987}, "mean_B_O_B_angles_degrees": {"in the plane": 173.0, "across the plane": 170.6}, "electronic_permittivity_r2scan": 7.63, "share_of_exact_exchange": 0.131, "orbitals_of_the_edges_r2scan": {"valence": {"O 2p": 0.741, "Pb 6s": 0.257}, "conduction": {"Ti 3d": 0.997}}, "gap_eV": {"r²SCAN": 1.728, "HSE06": 2.548, "dielectric-dependent hybrid": 2.362, "that hybrid with spin–orbit coupling": 2.335}, "structure_before_relaxing_A": {"symbols": ["O", "O", "O", "O", "O", "O", "O", "O", "O", "O", "O", "O", "Ti", "Ti", "Ti", "Ti", "Pb", "Pb", "Pb", "Pb"], "cell": [[5.673, 0.0, 0.0], [0.0, 5.673, 0.0], [0.0, 0.0, 7.777932]], "positions": [[1.276425, 1.560075, -0.194441], [4.112925, 1.276425, 0.194441], [1.560075, 4.396575, -0.194441], [4.396575, 4.112925, 0.194441], [0.283661, 0.0, 1.944483], [2.552839, 2.8365, 1.944483], [1.276425, 1.560075, 4.083407], [4.112925, 1.276425, 3.694526], [1.560075, 4.396575, 4.083407], [4.396575, 4.112925, 3.694526], [-0.283661, 0.0, 5.833449], [3.120161, 2.8365, 5.833449], [0.0, 0.0, 0.0], [2.8365, 2.8365, 0.0], [0.0, 0.0, 3.888966], [2.8365, 2.8365, 3.888966], [2.8365, 0.0, 1.944483], [0.0, 2.8365, 1.944483], [2.8365, 0.0, 5.833449], [0.0, 2.8365, 5.833449]]}, "structure_after_relaxing_A": {"symbols": ["O", "O", "O", "O", "O", "O", "O", "O", "O", "O", "O", "O", "Ti", "Ti", "Ti", "Ti", "Pb", "Pb", "Pb", "Pb"], "cell": [[5.673, 0.0, 0.0], [0.0, 5.673, 0.0], [0.0, 0.0, 7.741543]], "positions": [[1.417963, 1.418425, 7.618493], [4.254463, 1.418075, 0.12305], [1.418537, 4.254925, 7.618493], [4.255037, 4.254575, 0.12305], [0.158541, -0.000522, 1.935386], [2.677959, 2.835978, 1.935386], [1.417963, 1.418425, 3.993822], [4.254463, 1.418075, 3.747721], [1.418537, 4.254925, 3.993822], [4.255037, 4.254575, 3.747721], [5.514459, 0.000522, 5.806157], [2.995041, 2.837022, 5.806157], [0.0, 0.0, 0.0], [2.8365, 2.8365, 0.0], [0.0, 0.0, 3.870771], [2.8365, 2.8365, 3.870771], [2.863472, 0.001584, 1.935386], [-0.026972, 2.838084, 1.935386], [2.809528, -0.001584, 5.806157], [0.026972, 2.834916, 5.806157]]}}], "superlattice": {"thicknesses_A": {"PbTiO₃": 21.3, "SrSn₀.₇₅Ti₀.₂₅O₃": 26.1}, "atoms_held": [1, 3, 6, 8, 11, 14, 17, 20, 23, 26, 29, 31, 34, 36, 39, 42, 45, 48, 51, 53, 56, 59, 63, 66, 70, 73, 76, 79, 82, 85, 89, 92, 95, 98, 102, 105, 108, 111, 115, 118], "structure_before_relaxing_A": {"symbols": ["O", "O", "O", "O", "O", "O", "O", "O", "O", "O", "O", "O", "O", "O", "O", "O", "O", "O", "O", "O", "O", "O", "O", "O", "O", "O", "O", "O", "O", "O", "O", "O", "O", "Ti", "Ti", "Ti", "Ti", "Ti", "Ti", "Ti", "Ti", "Ti", "Ti", "Ti", "Pb", "Pb", "Pb", "Pb", "Pb", "Pb", "Pb", "Pb", "Pb", "Pb", "Pb", "O", "O", "O", "O", "O", "O", "O", "O", "O", "O", "O", "O", "O", "O", "O", "O", "O", "O", "O", "O", "O", "O", "O", "O", "O", "O", "O", "O", "O", "O", "O", "O", "O", "O", "O", "O", "O", "O", "O", "Sn", "Sn", "Sn", "Sn", "Sn", "Sn", "Sn", "Sn", "Sn", "Sn", "Ti", "Ti", "Ti", "Sr", "Sr", "Sr", "Sr", "Sr", "Sr", "Sr", "Sr", "Sr", "Sr", "Sr", "Sr", "Sr"], "cell": [[5.673, 0.0, 0.0], [0.0, 5.673, 0.0], [0.018769, -0.120435, 47.383168]], "positions": [[1.436732, 1.29799, 47.260118], [1.417963, 1.418425, 7.618493], [1.417963, 1.418425, 15.360036], [4.254463, 1.418075, 7.864593], [4.254463, 1.418075, 15.606136], [1.437306, 4.13449, 47.260118], [1.418537, 4.254925, 7.618493], [1.418537, 4.254925, 15.360036], [4.255037, 4.254575, 7.864593], [4.255037, 4.254575, 15.606136], [0.158541, -0.000522, 1.935386], [0.158541, -0.000522, 9.676929], [0.158541, -0.000522, 17.418472], [2.677959, 2.835978, 1.935386], [2.677959, 2.835978, 9.676929], [2.677959, 2.835978, 17.418472], [1.417963, 1.418425, 3.993822], [1.417963, 1.418425, 11.735365], [1.417963, 1.418425, 19.476908], [4.254463, 1.418075, 3.747721], [4.254463, 1.418075, 11.489264], [4.254463, 1.418075, 19.230807], [1.418537, 4.254925, 3.993822], [1.418537, 4.254925, 11.735365], [1.418537, 4.254925, 19.476908], [4.255037, 4.254575, 3.747721], [4.255037, 4.254575, 11.489264], [4.255037, 4.254575, 19.230807], [5.514459, 0.000522, 5.806157], [5.514459, 0.000522, 13.5477], [2.995041, 2.837022, 5.806157], [2.995041, 2.837022, 13.5477], [2.995041, 2.837022, 21.289243], [-0.0, -0.0, 0.0], [5.673, -0.0, 7.741543], [5.673, -0.0, 15.483086], [2.8365, 2.8365, 7.741543], [2.8365, 2.8365, 15.483086], [5.673, -0.0, 3.870771], [5.673, -0.0, 11.612314], [5.673, -0.0, 19.353857], [2.8365, 2.8365, 3.870771], [2.8365, 2.8365, 11.612314], [2.8365, 2.8365, 19.353857], [2.863472, 0.001584, 1.935386], [2.863472, 0.001584, 9.676929], [2.863472, 0.001584, 17.418472], [5.646028, 2.838084, 1.935386], [5.646028, 2.838084, 9.676929], [5.646028, 2.838084, 17.418472], [2.809528, -0.001584, 5.806157], [2.809528, -0.001584, 13.5477], [0.026972, 2.834916, 5.806157], [0.026972, 2.834916, 13.5477], [0.026972, 2.834916, 21.289243], [1.188652, 1.640609, 23.04673], [1.194426, 1.603552, 31.07563], [1.200202, 1.566495, 39.10453], [4.024031, 1.178242, 23.529788], [4.029806, 1.141185, 31.558688], [4.035582, 1.104128, 39.587588], [4.022588, 1.187506, 0.23332], [1.651857, 4.47623, 23.063148], [1.657632, 4.439173, 31.092048], [1.663407, 4.402116, 39.120948], [4.487236, 4.013863, 23.546206], [4.49301, 3.976806, 31.575106], [4.498785, 3.939749, 39.604006], [4.485792, 4.023127, 0.249738], [0.337948, 0.037799, 25.310116], [0.343723, 0.000742, 33.339016], [0.349498, -0.036315, 41.367916], [2.54601, 2.849745, 25.359941], [2.551784, 2.812688, 33.388841], [2.55756, 2.775631, 41.417741], [1.382503, 1.494607, 27.530838], [1.388278, 1.45755, 35.559738], [1.394053, 1.420493, 43.588638], [4.154628, 1.350361, 27.098594], [4.160403, 1.313304, 35.127494], [4.166178, 1.276247, 43.156394], [1.527034, 4.267054, 27.523242], [1.532808, 4.229997, 35.552142], [1.538583, 4.19294, 43.581042], [4.29916, 4.122807, 27.090997], [4.304936, 4.08575, 35.119897], [4.31071, 4.048693, 43.148797], [5.337941, 5.616673, 21.28282], [5.343716, 5.579616, 29.31172], [5.34949, 5.542559, 37.34062], [5.355266, 5.505502, 45.36952], [3.135654, 2.76767, 29.261895], [3.141429, 2.730613, 37.290795], [3.147204, 2.693556, 45.319695], [5.674444, -0.009264, 23.296468], [5.680219, -0.046321, 31.325368], [5.685994, -0.083378, 39.354268], [2.837943, 2.827236, 23.296468], [2.843718, 2.790179, 31.325368], [2.849494, 2.753122, 39.354268], [2.8365, 2.8365, 0.0], [5.677332, -0.027793, 27.310918], [5.683107, -0.06485, 35.339818], [5.688882, -0.101907, 43.368718], [2.840832, 2.808707, 27.310918], [2.846606, 2.77165, 35.339818], [2.852382, 2.734593, 43.368718], [2.861181, 5.550021, 25.354657], [2.866956, 5.512964, 33.383557], [2.87273, 5.475907, 41.412457], [5.667984, 2.722511, 25.357648], [5.673759, 2.685454, 33.386548], [5.679534, 2.648397, 41.415448], [2.814706, 0.104451, 21.238279], [2.820481, 0.067394, 29.267179], [2.826256, 0.030337, 37.296079], [2.832032, -0.00672, 45.324979], [0.013679, 2.894903, 29.264188], [0.019454, 2.857846, 37.293088], [0.025229, 2.820789, 45.321988]]}, "structure_after_relaxing_A": {"symbols": ["O", "O", "O", "O", "O", "O", "O", "O", "O", "O", "O", "O", "O", "O", "O", "O", "O", "O", "O", "O", "O", "O", "O", "O", "O", "O", "O", "O", "O", "O", "O", "O", "O", "Ti", "Ti", "Ti", "Ti", "Ti", "Ti", "Ti", "Ti", "Ti", "Ti", "Ti", "Pb", "Pb", "Pb", "Pb", "Pb", "Pb", "Pb", "Pb", "Pb", "Pb", "Pb", "O", "O", "O", "O", "O", "O", "O", "O", "O", "O", "O", "O", "O", "O", "O", "O", "O", "O", "O", "O", "O", "O", "O", "O", "O", "O", "O", "O", "O", "O", "O", "O", "O", "O", "O", "O", "O", "O", "O", "Sn", "Sn", "Sn", "Sn", "Sn", "Sn", "Sn", "Sn", "Sn", "Sn", "Ti", "Ti", "Ti", "Sr", "Sr", "Sr", "Sr", "Sr", "Sr", "Sr", "Sr", "Sr", "Sr", "Sr", "Sr", "Sr"], "cell": [[5.673, 0.0, 0.0], [0.0, 5.673, 0.0], [0.018769, -0.120435, 47.383168]], "positions": [[1.338033, 1.318642, 47.090297], [1.417963, 1.418425, 7.618493], [1.330598, 1.433317, 15.39495], [4.254463, 1.418075, 7.864593], [4.178968, 1.424988, 15.566444], [1.446499, 4.218536, 47.100985], [1.418537, 4.254925, 7.618493], [1.35137, 4.267265, 15.376127], [4.255037, 4.254575, 7.864593], [4.191028, 4.259329, 15.567705], [0.159902, -0.084243, 1.908442], [0.158541, -0.000522, 9.676929], [-0.031977, 0.026322, 17.420461], [2.649887, 2.695275, 1.947492], [2.677959, 2.835978, 9.676929], [2.631595, 2.858277, 17.422514], [1.421011, 1.338911, 3.995327], [1.417963, 1.418425, 11.735365], [1.329644, 1.431285, 19.453761], [4.242125, 1.323512, 3.758618], [4.254463, 1.418075, 11.489264], [4.166818, 1.430104, 19.269997], [1.414443, 4.177614, 3.973257], [1.418537, 4.254925, 11.735365], [1.36764, 4.299053, 19.468667], [4.253901, 4.166363, 3.739461], [4.255037, 4.254575, 11.489264], [4.169724, 4.290149, 19.29138], [5.517039, -0.096937, 5.802087], [5.514459, 0.000522, 13.5477], [2.987767, 2.754825, 5.801536], [2.995041, 2.837022, 13.5477], [2.880662, 2.796511, 21.2832], [0.00418, 0.063144, -0.096525], [5.673, 0.0, 7.741543], [5.804069, -0.019602, 15.47084], [2.8365, 2.8365, 7.741543], [2.990888, 2.831243, 15.491731], [5.688692, 0.170088, 3.845782], [5.673, 0.0, 11.612314], [5.803713, -0.027388, 19.374094], [2.831848, 2.993715, 3.870878], [2.8365, 2.8365, 11.612314], [3.006772, 2.841768, 19.361847], [2.885312, 0.220233, 1.948612], [2.863472, 0.001584, 9.676929], [3.118845, -0.027346, 17.412096], [5.655599, 3.125193, 1.918278], [5.646028, 2.838084, 9.676929], [5.926838, 2.748503, 17.413445], [2.837717, 0.201417, 5.821337], [2.809528, -0.001584, 13.5477], [0.016734, 3.050496, 5.816454], [0.026972, 2.834916, 13.5477], [0.189456, 2.776334, 21.25867], [1.162507, 1.664392, 23.183825], [1.194426, 1.603552, 31.07563], [1.198654, 1.565686, 39.100371], [4.003887, 1.150985, 23.503022], [4.029806, 1.141185, 31.558688], [4.03263, 1.101705, 39.583772], [4.182234, 1.28352, 0.048922], [1.691436, 4.509317, 23.149946], [1.657632, 4.439173, 31.092048], [1.66225, 4.400826, 39.11689], [4.478178, 4.020375, 23.571153], [4.49301, 3.976806, 31.575106], [4.497844, 3.937398, 39.600247], [4.378432, 4.184502, 0.063229], [0.310763, 0.027643, 25.333974], [0.343723, 0.000742, 33.339016], [0.346474, -0.036924, 41.361132], [2.568371, 2.837044, 25.393742], [2.551784, 2.812688, 33.388841], [2.558361, 2.774593, 41.405933], [1.393116, 1.482489, 27.544691], [1.388278, 1.45755, 35.559738], [1.395364, 1.414125, 43.568765], [4.167751, 1.3625, 27.126399], [4.160403, 1.313304, 35.127494], [4.163835, 1.269878, 43.151292], [1.514617, 4.253641, 27.533804], [1.532808, 4.229997, 35.552142], [1.531917, 4.186423, 43.563757], [4.285981, 4.134519, 27.119877], [4.304936, 4.08575, 35.119897], [4.310317, 4.048109, 43.153509], [5.462159, 5.717777, 21.2789], [5.341966, 5.578087, 29.321965], [5.34949, 5.542559, 37.34062], [5.412525, 5.540304, 45.37671], [3.136896, 2.768733, 29.274167], [3.141429, 2.730613, 37.290795], [3.12241, 2.707245, 45.276574], [5.680867, -0.028666, 23.315812], [5.680219, -0.046321, 31.325368], [5.684615, -0.084402, 39.351731], [2.849994, 2.823452, 23.350773], [2.843718, 2.790179, 31.325368], [2.84848, 2.751552, 39.346815], [2.830334, 2.870108, -0.084936], [5.677124, -0.02754, 27.329177], [5.683107, -0.06485, 35.339818], [5.688656, -0.108212, 43.361829], [2.849748, 2.810646, 27.335872], [2.846606, 2.77165, 35.339818], [2.839712, 2.718633, 43.34321], [2.854512, 5.565032, 25.377956], [2.866956, 5.512964, 33.383557], [2.870707, 5.469943, 41.409177], [5.682284, 2.731887, 25.392577], [5.673759, 2.685454, 33.386548], [5.674944, 2.64661, 41.413377], [2.904581, 0.0296, 21.239689], [2.822257, 0.062967, 29.27475], [2.826256, 0.030337, 37.296079], [2.845732, -0.064548, 45.337862], [0.013469, 2.891344, 29.27355], [0.019454, 2.857846, 37.293088], [0.017374, 2.802299, 45.336851]]}}, "run_times": ["r²SCAN relaxation of a strained layer in the DFT code, 4 runs (20 atoms): 43 to 79 s each on 16 vCPUs (Intel Xeon).", "r²SCAN bands and permittivity of a strained layer in the DFT code, 2 runs (20 atoms): 143 to 159 s each on 16 vCPUs (Intel Xeon).", "r²SCAN, HSE06, dielectric-dependent hybrid and spin–orbit levels of a strained layer in the DFT code, 2 runs (20 atoms): 148 to 266 s each on 16 vCPUs (Intel Xeon).", "r²SCAN relaxation of the superlattice (120 atoms): 397 s on 16 vCPUs (Intel Xeon)."]}